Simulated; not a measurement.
{"formula": "Zr2NbPd", "space_group": "P4/mmm", "property": "surface energy and work function", "of": {"face": "(0 0 1)", "terminations": ["Pd, with Zr at 1.69 Å beneath it as cut", "Zr, with Nb at 1.71 Å beneath it as cut"]}, "method": {"name": "r²SCAN on a slab", "program": "dft", "known_error": "In our r²SCAN tests, work functions were 0.2 eV too low on average and up to 0.7 (37 faces of 16 crystals), and five elements' mean surface energies within 21% of measurement; compounds' are untested."}, "notes": ["The surface stress is rough: in our test on one face of a metal, it went from 0.8 to 1.9 N/m with the mesh and the thickness.", "The cut breaks 35.2 Zr–Pd (2.92 Å), 8.8 Nb–Pd (3.40 Å) and 8.8 Zr–Zr (3.38 Å) bonds per nm², for the two new faces together.", "The slab's two sides differ, so its energy and stress are their means, and any pair of numbers is in the order of the terminations.", "The slab is bare and stoichiometric. A learned potential (PET-OMat) chose its cut and starting positions, from which r²SCAN relaxed it, with its middle held. A reconstruction may have been missed, and no other thickness was tried."], "structure": {"cell": {"a": 3.371, "c": 6.804}, "sites": [["Zr", "2g", 0, 0, 0.2515], ["Nb", "1c", 0.5, 0.5, 0], ["Pd", "1d", 0.5, 0.5, 0.5]], "relaxed_in": "r²SCAN", "starting_structure": "a calculated one from the Alexandria database", "slab": {"atoms": 8, "thickness_A": 13.6, "surface_cell": {"a": 3.37, "b": 3.37, "gamma": 90.0}}}, "values": {"mean_surface_energy_J_per_m2": 1.65, "work_function_eV": [4.34, 3.27], "mean_tensile_surface_stress_averaged_over_directions_N_per_m": 0.6, "outer_atoms_move_out_from_slab_middle_A": [{"Pd": -0.23}, {"Zr": -0.08}]}, "ground_state": {"method": "r²SCAN", "program": "dft", "energy_above_hull_meV_per_atom": 40, "magnetic_order": "none"}, "notes_on_the_results": {"notes": ["Another cut of this face gives 1.64 J/m²."]}, "run_times": {"this_property": ["The learned potential PET-OMat, first guess at the structure, which DFT may not use (4 atoms): 11 s on 4 vCPUs (AMD EPYC).", "The learned potential PET-OMat, screening and relaxations of candidate slabs, 3 runs (at most 112 atoms): from 26 s (1 face) to 1.8 min (14 faces) on 16 vCPUs (AMD EPYC), summing to 2.7 min.", "r²SCAN relaxation in a fixed cell (8 atoms, 121 k-points, cell with vacuum, 4 steps): 38 s on 4 vCPUs (Intel Xeon).", "r²SCAN relaxation in a fixed cell, 5 runs (cell with vacuum): from 30 s (20 atoms, 55 k-points, 4 steps) to 2.2 min (40 atoms, 33 k-points, 5 steps) on 16 vCPUs, summing to 6.2 min.", "r²SCAN single point, 6 runs: from 18 s (4 atoms, 2,890 k-points) to 94 s (8 atoms, 1,496 k-points) on 4 vCPUs (Intel Xeon), summing to 5.4 min.", "r²SCAN single point, 6 runs: from 17 s (8 atoms, 1,530 k-points) to 2.2 min (20 atoms, 136 k-points, cell with vacuum) on 16 vCPUs (Intel Xeon), summing to 7.3 min.", "Together these used 4.7 vCPU-hours.", "These runs were for 6 cuts of its faces together."]}}